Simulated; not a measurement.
{"step": "O2* → 2 O*", "face": "Ru(10-15)", "about": "Part of a network of reactions for the thermal atomic layer deposition of Ru on itself. The slab was cut from the crystal at rev-vdW-DF2's lattice (a = 2.711, c = 4.276 Å), and is 7.2 Å thick, with its lowest 50% of atoms held. It has narrow (0001) terraces, between steps of both close-packed sorts. In rev-vdW-DF2's tests of this slab with Cl, CO and an adatom, a finer k-mesh than the energies' moved an energy of adsorption by up to 0.01 eV (0.6%), a wider cell (where the site was the same) by 0.01 eV (0.6%), and more held layers by 0.13 eV (7.0%), where the percentages are of those energies' mean size.", "method": "Plane-wave PAW DFT in our DFT code. rev-vdW-DF2 made the structures and vibrations, from starts that learned potentials proposed, and r²SCAN+rVV10, optB88-vdW and RPBE are single points on those structures. optB88-vdW is close kin to rev-vdW-DF2, so their agreement shows little, and RPBE has no dispersion, so it binds large fragments too weakly. A star marks what is adsorbed. Each fragment is alone in its cell on a clean face, where a film that grows is crowded and rough. Energies are electronic, with no zero-point energy unless they say so. The slab is Ru80, with its lowest 40 atoms held, in a cell of 1.35 nm² by 22.5 Å, with a dipole correction. Its k-mesh is 2×2 shifted for structures and 3×3 for energies, which are extrapolated from a Gaussian smearing of 0.2 eV. Each energy had a search for lower electronic states. rev-vdW-DF2's also tested for a magnet, and the other methods have spin only where it found one. Wavenumbers are with the slab held still, so by the reduced mass the stretch of a bond to one of its atoms is too low, by up to about half where that atom is much the lighter. Reactants and products are each at their lowest found, and apart, from runs that aren't among those timed here. For a metal complex that any cycle doses, a whole silane, H2, O2, O3 and N2O, that is only among the forms in which it lands from the gas. Free molecules and solids were relaxed in rev-vdW-DF2 too, in cells and meshes of their own, and each method has one cutoff for them and the slab. Atoms count as bonded within 1.22 times the sum of their covalent radii plus 0.1 Å, and hollows of different stacking aren't told apart.", "search": "The learned potential PET-MAD began 18 scans and 40 guesses with the bonds half made, and refined the lowest, which it also tried at 24 other places. Another learned potential climbed from 32 copies of the lowest tops. DFT tried 1 of the lowest paths, and a lower one may exist. Moves between sites and conformers are taken to be faster than the step. One calculator jumped between all these structures, which is the likely cause of any warning on its trajectory's energy.", "known_errors": ["Against 15 barriers of small molecules on Ru, Rh, Ir and NiAl, derived from measurements (three are those of functionals that match molecular beams, one of them RPBE), the mean absolute error was 0.41 eV (46% of the mean size) in rev-vdW-DF2, 0.50 (55%) in r²SCAN+rVV10, 0.35 (39%) in optB88-vdW and 0.16 (18%) in RPBE. On average rev-vdW-DF2 put the 7 from the gas 0.56 eV (77%) too low, the 5 splittings on the surface 0.29 eV (31%) too low and the 3 recombinations 0.28 eV (22%) too high. In rev-vdW-DF2, 29 differences between them of over 0.2 eV (0.87 on average) were 58% off, and 86% had the right sign. So rev-vdW-DF2 missed our pass mark (0.2 eV and 25%, with differences under 50% off and 85% right in sign). RPBE met it. Trends between faces are barely tested. No measured case had a halogen, a precursor or a large ligand, or was on Mo or a silicide.", "A random 162 steps were searched again on PET-MAD alone, about three times as hard and from another seed. In rev-vdW-DF2 its top was over 0.1 eV lower (about 14% of a typical barrier) in 24, and that much higher in 11. Only 10 of the lower ones were converged saddles that lead to the products, and those were at most 0.5 eV lower.", "As a test of the program alone, VASP made r²SCAN+rVV10 single points on the same structures for 1099 steps of smaller fragments without spin. Its barriers differed from our DFT code's by a mean 0.004 eV (0.6% of their mean size), and by at most 0.03."], "outcome": "The top is a saddle that was converged on DFT's forces, with a negative curvature along its mode. DFT relaxations from its two sides gave the structures before and after it. Those could stop at 0.05 eV/Å, so either may be a shelf and no true minimum.", "top_above_the_reactants_eV": {"rev-vdW-DF2": 0.0, "r²SCAN+rVV10": 0.02, "optB88-vdW": 0.0, "RPBE": 0.0, "range": "0.02 eV, of values near zero (0.02 eV without RPBE)"}, "top_above_the_free_molecule_eV": {"rev-vdW-DF2": -2.82, "r²SCAN+rVV10": -2.77, "optB88-vdW": -2.86, "RPBE": -2.23, "range": "0.63 eV, 24% of their mean size (0.09 eV without RPBE)", "signs": "agree"}, "reaction_energy_eV": {"rev-vdW-DF2": -3.57, "r²SCAN+rVV10": -3.83, "optB88-vdW": -3.57, "RPBE": -3.41, "range": "0.42 eV, 12% of their mean size (0.26 eV without RPBE)", "signs": "agree"}, "rates": {"about": "By transition-state theory, at kT/h over the highest in free energy of the top and the two sides, with no tunnelling, diffusion or count of equivalent paths. Where two fragments meet, a constant is per site, and is to be multiplied by both coverages. The adsorbate's atoms vibrate harmonically on a rigid slab, with imaginary modes and those under 50 cm⁻¹ raised to that, which understates the entropy of what is loosely bound.", "°C": [200, 300, 400], "forward": {"rev-vdW-DF2_zero_point_change_to_the_top_eV": -0.02, "rev-vdW-DF2_prefactor_over_the_top_at_300_°C_per_s": "7.4e+12", "log10_rate_constant_per_s": {"rev-vdW-DF2": [13.0, 13.0, 13.0], "r²SCAN+rVV10": [12.8, 12.9, 12.9], "optB88-vdW": [13.0, 13.1, 13.1], "RPBE": [13.0, 13.1, 13.1], "range": [0.2, 0.2, 0.2], "range_without_RPBE": [0.2, 0.2, 0.2]}}, "backward": {"rev-vdW-DF2_zero_point_change_to_the_top_eV": -0.04, "rev-vdW-DF2_prefactor_over_the_top_at_300_°C_per_s": "2.0e+13", "log10_rate_constant_per_s": {"rev-vdW-DF2": [-24.5, -17.8, -13.1], "r²SCAN+rVV10": [-27.3, -20.2, -15.2], "optB88-vdW": [-24.4, -17.7, -13.0], "RPBE": [-22.8, -16.4, -11.9], "range": [4.5, 3.8, 3.3], "range_without_RPBE": [2.9, 2.5, 2.2]}}, "from_the_gas": {"about": "Of an ideal gas that is trapped at every collision, and then either leaves or takes this step, on 15 sites a nm².", "collisions_per_site_and_s_at_10_Pa": [14000.0, 13000.0, 12000.0], "log10_chance_per_collision": {"rev-vdW-DF2": [0.0, 0.0, 0.0], "r²SCAN+rVV10": [0.0, 0.0, 0.0], "optB88-vdW": [0.0, 0.0, 0.0], "RPBE": [0.0, 0.0, 0.0], "range": [0.0, 0.0, 0.0], "range_without_RPBE": [0.0, 0.0, 0.0]}}}, "in_rev-vdW-DF2": {"apart": {"O2*": "O to 1 Ru (×2)", "O*": "O to 2 Ru"}, "along_the_path": {"before": {"eV_against_the_top_on_the_structures_mesh": 0.0, "parting_O1–O2_Å": 1.45, "bonded": "O to 1 Ru (×2)"}, "top": {"eV_against_the_top_on_the_structures_mesh": 0.0, "parting_O1–O2_Å": 1.51, "bonded": "O to 1 Ru (×2)"}, "after": {"eV_against_the_top_on_the_structures_mesh": -3.18, "parting_O1–O2_Å": 5.42, "bonded": "O to 2 Ru (×2)"}}, "at_the_top": {"bonds_to_the_slab_Å": {"O1–Ru(s)": [1.88], "O2–Ru(s)": [1.88]}, "own_bonds_Å": {"O1–O2": 1.51}, "bader_charge_e": -0.84, "bader_charges_e": {"O1": -0.42, "O2": -0.42}, "work_function_eV": {"clean": 4.87, "with_it": 5.28}, "d_band_centre_of_the_bonded_atoms_when_clean_eV": -1.32, "largest_move_of_a_slab_atom_Å": 0.11, "wavenumbers_cm-1": "331i 87 197 213 539 560", "structure_Å": "O1 0.00 0.00 1.67; O2 -0.15 1.51 1.67; Ru(s) 0.58 -0.49 -0.06; Ru(s) 0.29 2.11 -0.06"}}, "doubts": ["Some of these results are doubtful; see the notes after them."], "notes_on_the_results": {"doubts": ["On PET-MAD the molecule broke as it landed in 13 of 40 tries, so it probably also has a faster way to split than this one."]}, "run_times": ["a search for a fragment's poses with the learned potential PET-MAD (82 atoms): 227 s on 16 vCPUs (AMD EPYC).", "a search for a step's saddles with the learned potential PET-MAD (82 atoms): 1,114 s on 16 vCPUs (Intel Xeon).", "rev-vdW-DF2 search for a saddle and its ends in our DFT code, with the learned potential PET-MAD choosing the steps (82 atoms): 2,278 s on 16 vCPUs (Intel Xeon).", "rev-vdW-DF2 relaxation of a slab in our DFT code (80 atoms): 45 s on 16 vCPUs (AMD EPYC).", "rev-vdW-DF2 single point on a slab in our DFT code, with a search for lower electronic states, 3 runs (80 to 82 atoms): 29 to 712 s each on 16 vCPUs (AMD EPYC, Intel Xeon).", "r²SCAN+rVV10 single point on a slab in our DFT code, with a search for lower electronic states, 2 runs (80 to 82 atoms): 156 to 172 s each on 16 vCPUs (AMD EPYC).", "optB88-vdW single point on a slab in our DFT code, with a search for lower electronic states, 2 runs (80 to 82 atoms): 54 to 83 s each on 16 vCPUs (AMD EPYC, Intel Xeon).", "RPBE single point on a slab in our DFT code, with a search for lower electronic states, 2 runs (80 to 82 atoms): 37 to 59 s each on 16 vCPUs (AMD EPYC).", "searches for saddles and their ends with a learned potential, and not DFT (82 atoms): 21 s on one shared H100.", "rev-vdW-DF2 force constants of an adsorbate by finite differences in our DFT code (82 atoms): 526 s on 16 vCPUs (Intel Xeon)."]}